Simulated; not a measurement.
{"material": "amorphous Al₅₀Mg₄₀Si₁₀ oxide", "nominal_atomic_percent": {"Al": 21.28, "Mg": 17.02, "O": 57.45, "Si": 4.26}, "how_its_cells_were_made": "The learned potential PET-MAD-S 1.6 cooled 6 melts of about 99 atoms (starting temperature 2900 to 3800 K) at 64 to 83 K/ps, with its pressure corrected to DFT's, to 45% of their starting temperature, and then to 300 K in a few ps. VASP, in r²SCAN+rVV10 without spin, then relaxed each glass's atoms and volume at 0 K. Springs kept the hot anions from pairing. So fast a quench leaves more disorder than a real glass has, and the composition may really crystallise or unmix.", "cells": 6, "density": {"method": "The volume that VASP's r²SCAN+rVV10 gave after the learned potential's quench.", "known_error": "It was 4% from the measured density (root mean square) in 45 oxide glasses and dense films.", "g_per_cm3": 2.97}, "thermal_conductivity": {"method": "Calculated by the harmonic theory of Allen and Feldman, in r²SCAN+rVV10 without spin, by our plane-wave PAW DFT code. That relaxed each cell's atoms again at its volume, to 0.003 eV/Å, and found its force constants by perturbation theory, at 500 eV and Γ. They were interpolated to 4×4×4 wavevectors, with the long-ranged forces of the Born charges. A mode's diffusivity sums its couplings to the others by the heat flux, and we gave that sum's delta function a Gaussian's standard deviation of 1.4 to 1.5 meV, which is four spacings of the lower half of the modes. The modes have Bose–Einstein statistics, and the structure is frozen at every temperature. Anharmonicity, the long free paths of sound waves, any electrons' heat and a film's interfaces are left out.", "known_error": "It usually reads low, and it failed its check on films. For about 55 bulk oxide glasses at room temperature, it gave a median 0.8 of the measured value, and 0.65 to 1.1 for eight in ten. About a quarter of those were measured as diffusivities, which we multiplied by our own heat capacities. For 19 oxide and nitride films the median was 0.8 too, but that range was 0.5 to 1.6, and it predicted the changes between one laboratory's films no better than assuming none. In–Zn and In–Ga–Zn oxides read 0.45 to 0.75, and no oxide of Hf or Zr could be checked. Other temperatures are nearly unchecked, and the cold values can be much lower still, as Si₃N₄'s was at 100 K.", "numerical_tests": "In tests on three to fourteen oxide cells each, other k-points, a higher cutoff or HSE06 moved the value at 300 K by under 2%. Twice the atoms moved Al₂O₃'s by 2%, and SiO₂'s by −1 ± 8%. VASP's force constants, with our own sum, agreed within 3% in two cells.", "at_300_k_w_per_m_k": 1.4, "its_standard_error_over_the_cells": 0.03, "by_cell_at_300_k_w_per_m_k": {"1": 1.4, "2": 1.32, "3": 1.38, "4": 1.52, "5": 1.41, "6": 1.39}, "thermal_diffusivity_at_300_k_mm2_per_s": 0.576, "by_temperature_w_per_m_k": {"100 K": 0.591, "150 K": 0.905, "200 K": 1.13, "250 K": 1.29, "300 K": 1.4, "400 K": 1.55, "500 K": 1.63, "600 K": 1.67}}, "minimum_thermal_conductivity": {"method": "Cahill and Pohl's formula, for comparison, with the speeds of sound from Voigt's averages of VASP's r²SCAN+rVV10 elastic constants. For those a learned potential proposed how the ions follow a strain.", "known_error": "For about 75 oxides and nitrides, the value at 300 K was a median 1.0 times the measured one, and 0.7 to 1.6 for eight in ten. Such cells' Young's moduli average about a fifth under the measured ones, so the speeds are probably a tenth low.", "longitudinal_and_transverse_speeds_km_per_s": [7.32, 3.99], "at_300_k_w_per_m_k": 1.3, "at_high_temperature_w_per_m_k": 1.7}, "thermodynamics": {"method": "Our harmonic sums over the same r²SCAN+rVV10 modes of our DFT code, at constant volume.", "known_error": "They weren't checked against measurements. They leave out anharmonicity, expansion, the glass transition and the configurational entropy.", "heat_capacity_j_per_g_k": {"100 K": 0.257, "150 K": 0.44, "200 K": 0.597, "250 K": 0.722, "300 K": 0.82, "400 K": 0.955, "500 K": 1.04, "600 K": 1.09}, "vibrational_entropy_at_300_k_j_per_k_and_mole_of_atoms": 14.5, "zero_point_energy_mev_per_atom": 86.7}, "vibrations": {"method": "Our sums over the same harmonic r²SCAN+rVV10 modes and Allen–Feldman diffusivities of our DFT code, with the cells pooled. A participation ratio is 1 where all atoms share a mode's energy equally.", "known_error": "They weren't checked against measurements. In four cells of various glasses, VASP's wavenumbers agreed within about 5 cm⁻¹ (root mean square). So small a cell describes the lowest band poorly, and overstates a localised mode's participation ratio.", "columns": ["per cent of the modes", "their mean diffusivity in mm²/s", "per cent of the conductivity at 300 K", "their mean participation ratio at Γ", "per cent of the infrared intensity at Γ, by the Born charges of every cell"], "by_wavenumber_per_cm": {"0 to 100": [3.1, 1.232, 10.0, 0.36, 0.6], "100 to 200": [12.3, 0.764, 23.4, 0.48, 3.1], "200 to 300": [15.7, 0.69, 25.0, 0.48, 6.2], "300 to 400": [14.9, 0.6, 18.6, 0.5, 9.5], "400 to 500": [13.3, 0.477, 11.5, 0.47, 11.8], "500 to 600": [11.0, 0.327, 5.5, 0.4, 14.1], "600 to 700": [9.2, 0.264, 3.0, 0.31, 14.6], "700 to 800": [7.4, 0.2, 1.4, 0.2, 15.0], "800 to 900": [6.9, 0.202, 1.1, 0.16, 13.1], "900 to 1000": [4.5, 0.193, 0.5, 0.12, 7.8], "1000 to 1100": [1.4, 0.117, 0.1, 0.05, 3.4], "1100 to 1200": [0.2, 0.09, 0.0, 0.02, 0.6], "1200 to 1300": [0.1, 0.03, 0.0, 0.02, 0.2]}}, "dielectric_response": {"method": "Perturbation theory in r²SCAN+rVV10 by our DFT code, on a shifted 2×2×2 mesh, with the ions' part from the harmonic modes at Γ. One soft mode can dominate that part in a cell, so these are medians over every cell.", "known_error": "These weren't themselves checked against measurements. In 356 oxide cells both constants were a median 2% above those of a method in VASP, whose static constant erred by about 25% against measured oxides. That one was 1.6 to 1.8 times too high for five of nine films with much La or Zr, and only 0.4 to 0.6 of the four highest measured constants, those of Nb₂O₅, SrTa₂O₆, LaLuO₃ and a bismuth borate.", "electronic_dielectric_constant": 2.74, "static_dielectric_constant": 8.4, "mean_born_charges_e": {"Al": 2.63, "Mg": 2.01, "O": -1.8, "Si": 3.04}}, "run_times": ["r²SCAN+rVV10 relaxation, perturbation theory with a field and Allen–Feldman sums in our DFT code, 6 runs (96 to 101 atoms): 355 to 430 s each on 16 vCPUs (AMD EPYC)."]}